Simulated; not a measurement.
{"material": "amorphous SiO₂/largely crystalline HfO₂ with an oxide layer of 50% Al and 50% Ca", "family": "dipole layers between amorphous silica and largely crystalline hafnia", "design": {"dopant": "Ca", "codopant": "Al", "share": 50}, "added_cations_1e14_per_cm2": {"Al": 3.63, "Ca": 3.63}, "method": "Learned potentials made this structure. NEP89 quenched the two films, and PET-MAD relaxed them, and then, with every mass set to 25 u, melted the middle of the stack at 5000 K, held it at 3200 K for 4.5 ps, cooled it to 1400 K in 9 ps and then to 100 K, and relaxed it. r²SCAN at 500 eV (PAW, Γ point, dipole correction) then relaxed it for up to 12 steps, towards 0.12 eV/Å. Atoms tagged 0 stayed where the potentials put them, and those tagged 2 moved as one body. The undoped stacks' and crystalline oxides' values were calculated beforehand in the DFT code, with the same PAW files. A threshold shift is the vacuum step of a blank, which is the same stack with a layer of HfO₂, less this stack's.", "check_against_measurements": "This method missed its check: for six elements, differences between mean shifts were 0.32 V off, where 0.25 was allowed and predicting no change gives 0.44. That supports a large change's direction, and not its size. The other quantities are unchecked. Measured with Al alone, in other stacks: +40 mV for each 10¹⁴/cm² (Suarez-Segovia et al., IEEE Electron Device Letters), and +0.12 V for 0.56 nm of its oxide (Zheng et al., IEEE Transactions on Electron Devices, 2022). No measured shift was compared for Ca.", "limits": "There is no silicon channel, gate metal or fixed charge, and the layer was put at the interface by hand. The potentials have no explicit long-range electrostatics. PET-MAD's energies favour large dipoles more than r²SCAN's do, so it probably exaggerates differences between layers. The slab's free faces can set its gap. The melt's height is fixed by an assumed volume for each oxide, which the added thickness mostly repeats.", "note": "This is one small glass. Its step scatters from glass to glass by 0.6 to 1.2 V, depending on the layer, so only the mean of many is a prediction. A state's shares are as the DFT code divides it among the atoms, and another division would give other shares.", "zero_of_the_shifts": "The blank only adds HfO₂ to HfO₂, which should shift nothing, yet its vacuum step lies 0.26 ± 0.05 V from that of the stack with no layer, for an unknown cause. So the zero of these shifts is unsure by about that much, and those from the blank were mostly more negative than the measured ones.", "threshold_shift_of_all_cells_V": {"mean": -0.407, "standard_error": 0.08, "cells": 128, "mean_from_the_stack_with_no_layer": -0.143}, "r2SCAN": {"vacuum_step_hafnia_less_silica_eV": -1.795, "slab_gap_eV": 4.112, "highest_filled_state_shares": {"Si": 0.04, "O": 0.94, "Hf": 0.0, "Al": 0.0, "Ca": 0.01}, "lowest_empty_state_shares": {"Si": 0.0, "O": 0.39, "Hf": 0.6, "Al": 0.0, "Ca": 0.0}, "threshold_shift_V": -0.347, "largest_force_left_eV_per_angstrom": 0.115, "dopants": {"Al": {"effective_coordination_number": 4.12, "oxygen_bond_angstrom": 1.787, "share_of_its_oxygens_on_Si": 0.13, "share_of_its_oxygens_on_Hf": 0.93}, "Ca": {"effective_coordination_number": 4.84, "oxygen_bond_angstrom": 2.387, "share_of_its_oxygens_on_Si": 0.56, "share_of_its_oxygens_on_Hf": 0.56}}, "Si_O_Si_bridges": 41, "oxygens_on_one_Si": 14, "O_O_bonds": 0}, "structure_from_the_learned_potentials": {"cell_angstrom": [10.5, 10.5, 29.0], "elements": "Si Si O O O Si O Si Si O O Si O O Si O O O O O O Si O O Si Si Si Si O O O Si O O O O Si O Si O O O O O Si O O O Si O O Si O Si O O Si O O O Si O Si O O O O O Si O Si O Hf O Hf O O O O O O O O O Hf Hf Hf Hf O O O O O O O Hf Hf Hf O O O O O Hf Hf O O O O Hf O Hf O O O Hf O Hf Hf O Hf O O Hf O O O O Hf Hf Hf O Hf O O O O O Hf O Hf O O O O O O Al Ca Al Ca O Ca O Al O Al O Ca O O O", "tags": "110100111011100001001011010000100110001000000011011111000101111100111011111111111121212121222112112221222221222212122122121212212121112121111222111111111111111111", "positions_angstrom": [[9.024, 6.501, 12.532], [5.674, 7.498, 9.79], [6.332, 1.3, 5.478], [3.891, 4.491, 12.601], [5.314, 8.679, 8.686], [4.929, 1.329, 6.332], [2.93, 0.69, 12.311], [7.814, 4.009, 10.848], [2.773, 9.704, 13.067], [9.841, 3.925, 7.206], [4.919, 2.187, 11.888], [8.302, 1.221, 12.452], [2.137, 5.08, 10.152], [1.359, 10.039, 5.725], [8.41, 9.022, 7.673], [3.289, 8.158, 5.905], [5.456, 6.79, 6.702], [7.912, 6.606, 13.742], [3.045, 9.826, 7.918], [9.927, 9.384, 7.244], [4.394, 6.583, 10.297], [8.284, 3.799, 7.667], [2.885, 2.384, 10.221], [3.827, 9.701, 14.322], [10.483, 0.13, 6.37], [0.02, 0.224, 14.185], [7.74, 1.018, 6.253], [6.879, 6.454, 7.396], [4.402, 2.863, 6.412], [0.426, 1.409, 7.24], [1.219, 3.46, 11.971], [3.821, 6.833, 6.684], [3.861, 0.31, 5.642], [6.328, 3.858, 13.393], [6.194, 4.26, 10.93], [8.003, 7.577, 7.068], [0.567, 2.962, 7.632], [3.082, 6.84, 8.163], [1.618, 3.431, 10.44], [7.867, 2.301, 7.239], [8.279, 9.181, 9.265], [9.19, 0.723, 5.499], [6.716, 6.516, 9.016], [3.444, 5.372, 6.058], [4.472, 10.071, 8.691], [1.948, 3.514, 7.057], [2.839, 4.335, 15.776], [4.319, 0.119, 10.198], [2.856, 9.693, 6.288], [1.529, 8.18, 15.802], [2.664, 1.635, 15.886], [3.378, 5.746, 9.32], [6.442, 8.232, 10.989], [1.117, 1.68, 16.394], [8.104, 3.951, 9.259], [0.556, 2.949, 9.25], [3.469, 4.04, 7.008], [2.357, 5.328, 19.568], [7.447, 10.14, 7.035], [9.788, 0.639, 12.828], [5.267, 3.787, 12.18], [7.727, 10.411, 11.624], [10.48, 8.431, 16.17], [0.014, 6.25, 13.137], [3.98, 4.497, 8.513], [5.157, 0.792, 7.866], [8.608, 5.237, 11.548], [8.233, 2.556, 11.528], [3.784, 1.35, 11.086], [7.414, 4.981, 6.971], [7.916, 8.954, 10.879], [8.935, 7.922, 11.635], [7.502, 6.121, 19.47], [9.516, 0.043, 19.698], [5.953, 8.863, 18.047], [8.003, 1.949, 17.496], [5.87, 0.036, 19.381], [1.016, 5.667, 17.52], [7.274, 7.136, 17.793], [4.271, 5.075, 17.792], [7.827, 9.824, 17.98], [9.411, 5.316, 19.163], [2.333, 9.564, 23.513], [5.825, 7.856, 19.841], [2.331, 2.88, 21.987], [2.339, 4.154, 17.922], [5.83, 8.128, 21.993], [7.383, 6.824, 15.649], [4.081, 6.725, 21.507], [8.76, 4.261, 15.896], [9.332, 9.56, 23.518], [7.581, 9.247, 21.7], [2.33, 1.503, 23.46], [9.247, 7.755, 19.89], [2.528, 0.059, 19.603], [4.083, 0.214, 23.085], [7.067, 3.349, 15.058], [9.061, 3.692, 17.905], [2.331, 6.754, 23.463], [0.581, 9.247, 21.697], [0.584, 6.726, 21.506], [9.786, 9.746, 15.337], [0.581, 3.997, 21.695], [5.831, 2.88, 21.988], [7.582, 0.213, 23.086], [2.329, 4.312, 23.514], [7.58, 6.727, 21.507], [2.274, 7.795, 19.853], [4.08, 1.476, 21.504], [7.582, 5.463, 23.086], [0.584, 1.475, 21.502], [9.332, 2.879, 21.987], [0.771, 0.572, 17.479], [5.833, 4.308, 23.516], [4.561, 10.308, 17.086], [4.081, 5.464, 23.088], [7.583, 1.475, 21.503], [3.516, 8.532, 15.891], [0.582, 5.463, 23.085], [9.332, 6.75, 23.46], [7.745, 1.122, 19.321], [4.082, 3.998, 21.699], [0.012, 8.453, 17.819], [9.332, 8.129, 21.991], [2.164, 2.663, 19.605], [4.085, 9.25, 21.696], [9.331, 1.499, 23.456], [7.746, 1.574, 13.965], [2.332, 8.13, 21.99], [4.189, 1.109, 19.476], [0.582, 0.214, 23.083], [7.198, 4.371, 18.248], [0.862, 1.05, 19.459], [4.248, 2.527, 17.954], [5.831, 9.558, 23.522], [4.206, 7.798, 17.747], [9.332, 4.31, 23.514], [5.89, 2.567, 19.855], [4.003, 6.608, 19.413], [5.719, 2.047, 15.691], [0.658, 6.657, 19.27], [5.832, 1.498, 23.455], [7.582, 3.998, 21.697], [5.829, 6.749, 23.462], [0.293, 1.639, 14.988], [6.407, 8.548, 15.886], [9.437, 7.224, 15.861], [9.211, 9.094, 18.778], [7.394, 0.168, 15.769], [4.303, 5.335, 15.939], [2.282, 6.257, 12.324], [1.347, 9.977, 13.818], [0.256, 5.43, 15.312], [5.615, 5.31, 19.868], [4.31, 1.454, 16.488], [2.747, 8.39, 12.215], [5.527, 3.929, 18.707], [3.955, 6.83, 15.138], [2.59, 2.843, 13.633], [9.312, 2.586, 19.706], [0.656, 3.073, 17.166], [6.086, 5.151, 15.723]]}, "structure_after_r2SCAN": {"cell_angstrom": [10.5, 10.5, 29.0], "elements": "Si Si O O O Si O Si Si O O Si O O Si O O O O O O Si O O Si Si Si Si O O O Si O O O O Si O Si O O O O O Si O O O Si O O Si O Si O O Si O O O Si O Si O O O O O Si O Si O Hf O Hf O O O O O O O O O Hf Hf Hf Hf O O O O O O O Hf Hf Hf O O O O O Hf Hf O O O O Hf O Hf O O O Hf O Hf Hf O Hf O O Hf O O O O Hf Hf Hf O Hf O O O O O Hf O Hf O O O O O O Al Ca Al Ca O Ca O Al O Al O Ca O O O", "tags": "110100111011100001001011010000100110001000000011011111000101111100111011111111111121212121222112112221222221222212122122121212212121112121111222111111111111111111", "positions_angstrom": [[8.927, 6.552, 12.418], [5.65, 7.477, 9.778], [6.332, 1.3, 5.478], [3.915, 4.447, 12.632], [5.314, 8.679, 8.686], [4.929, 1.329, 6.332], [2.862, 0.707, 12.252], [7.741, 4.033, 10.809], [2.682, 9.709, 12.95], [9.841, 3.925, 7.206], [4.915, 2.154, 11.857], [8.149, 1.188, 12.289], [2.125, 5.092, 10.159], [1.359, 10.039, 5.725], [8.41, 9.022, 7.673], [3.289, 8.158, 5.905], [5.456, 6.79, 6.702], [7.704, 6.632, 13.518], [3.045, 9.826, 7.918], [9.927, 9.384, 7.244], [4.381, 6.564, 10.294], [8.284, 3.799, 7.667], [2.869, 2.442, 10.251], [3.617, 9.757, 14.31], [10.483, 0.13, 6.37], [-0.199, 0.025, 13.89], [7.74, 1.018, 6.253], [6.879, 6.454, 7.396], [4.402, 2.863, 6.412], [0.426, 1.409, 7.24], [1.13, 3.503, 11.955], [3.821, 6.833, 6.684], [3.861, 0.31, 5.642], [6.437, 3.801, 13.232], [6.112, 4.256, 10.832], [8.003, 7.577, 7.068], [0.567, 2.962, 7.632], [3.082, 6.84, 8.163], [1.58, 3.47, 10.438], [7.867, 2.301, 7.239], [8.279, 9.181, 9.265], [9.19, 0.723, 5.499], [6.716, 6.516, 9.016], [3.444, 5.372, 6.058], [4.472, 10.071, 8.691], [1.948, 3.514, 7.057], [2.525, 4.169, 15.433], [4.284, 0.122, 10.186], [2.856, 9.693, 6.288], [1.273, 8.005, 15.523], [2.332, 1.49, 15.656], [3.364, 5.743, 9.317], [6.401, 8.183, 10.995], [0.778, 1.493, 16.102], [8.104, 3.951, 9.259], [0.556, 2.949, 9.25], [3.469, 4.04, 7.008], [2.067, 4.996, 19.257], [7.447, 10.14, 7.035], [9.612, 0.496, 12.534], [5.266, 3.754, 12.125], [7.472, 10.438, 11.478], [10.21, 8.2, 15.862], [-0.107, 6.292, 13.054], [3.98, 4.497, 8.513], [5.157, 0.792, 7.866], [8.535, 5.282, 11.45], [8.159, 2.572, 11.461], [3.758, 1.361, 11.051], [7.414, 4.981, 6.971], [7.83, 8.97, 10.833], [8.9, 8.011, 11.602], [7.175, 5.826, 19.128], [9.192, -0.247, 19.365], [5.667, 8.613, 17.783], [7.664, 1.73, 17.107], [5.617, -0.282, 19.159], [0.765, 5.443, 17.206], [7.021, 6.932, 17.5], [3.957, 4.862, 17.433], [7.522, 9.59, 17.617], [9.103, 5.039, 18.843], [2.025, 9.234, 23.155], [5.522, 7.523, 19.503], [2.022, 2.55, 21.629], [2.065, 3.872, 17.602], [5.522, 7.799, 21.635], [7.089, 6.622, 15.378], [3.773, 6.396, 21.149], [8.497, 4.106, 15.651], [9.024, 9.23, 23.16], [7.272, 8.918, 21.342], [2.022, 1.174, 23.102], [8.933, 7.472, 19.534], [2.272, -0.294, 19.274], [3.775, -0.115, 22.727], [6.843, 3.115, 14.948], [8.79, 3.435, 17.615], [2.023, 6.424, 23.104], [0.273, 8.918, 21.339], [0.276, 6.397, 21.148], [9.543, 9.494, 14.979], [0.273, 3.668, 21.336], [5.523, 2.551, 21.629], [7.274, -0.116, 22.728], [2.021, 3.983, 23.156], [7.271, 6.398, 21.149], [1.974, 7.483, 19.497], [3.772, 1.147, 21.145], [7.273, 5.134, 22.728], [0.275, 1.146, 21.144], [9.023, 2.55, 21.629], [0.429, 0.365, 17.158], [5.524, 3.979, 23.158], [4.22, 10.171, 16.995], [3.772, 5.134, 22.73], [7.274, 1.146, 21.145], [3.247, 8.312, 15.641], [0.274, 5.134, 22.727], [9.023, 6.421, 23.102], [7.44, 0.86, 18.967], [3.773, 3.668, 21.341], [-0.256, 8.259, 17.514], [9.023, 7.8, 21.633], [1.844, 2.304, 19.213], [3.776, 8.92, 21.338], [9.023, 1.17, 23.098], [7.607, 1.438, 13.822], [2.024, 7.8, 21.632], [3.914, 0.788, 19.07], [0.274, -0.115, 22.725], [6.884, 4.11, 17.883], [0.601, 0.652, 19.144], [3.963, 2.336, 17.617], [5.522, 9.228, 23.163], [3.908, 7.564, 17.431], [9.024, 3.981, 23.156], [5.608, 2.261, 19.482], [3.69, 6.301, 19.064], [5.354, 1.813, 15.31], [0.343, 6.388, 18.921], [5.524, 1.168, 23.096], [7.274, 3.668, 21.339], [5.52, 6.419, 23.104], [-0.031, 1.434, 14.711], [6.012, 8.312, 15.624], [9.165, 6.987, 15.642], [8.882, 8.816, 18.43], [7.082, -0.097, 15.409], [3.993, 5.159, 15.578], [2.351, 6.288, 12.415], [1.172, 9.848, 13.545], [0.003, 5.163, 15.022], [5.293, 4.991, 19.528], [3.988, 1.213, 16.154], [2.832, 8.397, 12.112], [5.22, 3.638, 18.35], [3.584, 6.644, 14.742], [2.512, 2.793, 13.511], [8.957, 2.308, 19.376], [0.319, 2.896, 16.832], [5.774, 4.99, 15.44]]}, "run_times": ["melt and quench of 2 cells with the learned potential PET-MAD, 64 runs (162 atoms): 1,917 to 4,628 s each on 4 vCPUs (AMD EPYC, Intel Xeon).", "r²SCAN relaxation, 128 runs (162 atoms): 103 to 1,247 s each on 16 vCPUs (AMD EPYC, Intel Xeon).", "HSE06 single point, 4 runs (162 atoms): 404 to 486 s each on 16 vCPUs (AMD EPYC)."]}